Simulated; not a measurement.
{"formula": "SnSe", "space_group": "Pnma", "property": "surface energy and band edges", "of": {"face": "(0 1 1)", "termination": "Sn, with Se at 0.31 Å beneath it as cut"}, "method": {"name": "r²SCAN+rVV10 on a slab, with HSE06 for the band edges that are marked so", "program": "dft", "known_error": "In our tests on ten faces, ionisation energies were on average 0.4 eV off in HSE06 and 0.8 in r²SCAN, and up to 1.1 and 1.7 too low (MgO), and seven faces' affinities 0.3 and 0.4 eV off on average, and up to 0.9 and 1.2; the surface energy is untested."}, "notes": ["Layers, chains or molecules can stay where the learned potential left them, with forces under the limit, so the outer atoms' moves are unsure.", "The cut breaks 5.6 Sn–Se (2.77 Å) bonds per nm², besides 11.3 Sn–Se (3.45 to 3.48 Å) and 2.8 Sn–Sn (3.57 Å) contacts, for the two new faces together.", "The slab is bare and stoichiometric. A learned potential (PET-OMat) chose its cut and starting positions, from which r²SCAN+rVV10 relaxed it, with its middle held. A reconstruction may have been missed.", "The values leave out spin–orbit coupling."], "caution": "The crystal's structure or ground state is in some doubt; see the notes after the results.", "structure": {"cell": {"a": 11.528, "b": 4.121, "c": 4.576}, "sites": [["Sn", "4c", 0.1179, 0.25, 0.1161], ["Se", "4c", 0.3536, 0.25, 0.0145]], "relaxed_in": "r²SCAN+rVV10", "starting_structure": "a calculated one from the Materials Project", "slab": {"atoms": 48, "thickness_A": 18.4, "surface_cell": {"a": 6.16, "b": 11.53, "gamma": 90.0}}}, "values": {"surface_energy_J_per_m2": 0.44, "ionisation_energy_eV": 4.76, "electron_affinity_eV": 3.89, "ionisation_energy_hse06_eV": 4.83, "electron_affinity_hse06_eV": 3.79, "gap_at_face_eV": 0.87, "tensile_surface_stress_averaged_over_directions_N_per_m": 0.2, "outer_atoms_move_out_from_slab_middle_A": {"Sn": -0.52}}, "measured": ["Measured on SnSe (orthorhombic (GeS-type, Pnma)): electron affinity 4.03 eV ((100) face, photoemission plus optical absorption).", "Measured on SnSe (orthorhombic (GeS-type, Pnma)): ionisation energy 4.92 eV ((100) face, XPS secondary cut-off)."], "ground_state": {"method": "r²SCAN+rVV10", "program": "dft", "energy_above_hull_meV_per_atom": 0, "magnetic_order": "none"}, "notes_on_the_results": {"notes": ["Another cut of this face gives 0.47 J/m².", "The remaining notes are on the crystal's structure and ground state.", "At its size, the gap in r²SCAN+rVV10 is typically 20 to 40% too narrow, by our tests, and can be under half the real one."]}, "run_times": {"this_property": ["The learned potential PET-OMat, first guess at the structure, which DFT may not use (8 atoms): 15 s on 4 vCPUs (AMD EPYC).", "The learned potential PET-OMat, screening and relaxations of candidate slabs, 3 runs (at most 128 atoms): from 43 s (1 face) to 2.8 min (12 faces) on 16 vCPUs, summing to 4.3 min.", "r²SCAN+rVV10 relaxation in a fixed cell (8 atoms, 16 k-points, cell with vacuum, 5 steps): 47 s on 4 vCPUs (AMD EPYC).", "r²SCAN+rVV10 relaxation in a fixed cell, 7 runs (cell with vacuum): from 39 s (16 atoms, 16 k-points, 5 steps) to 6.1 min (48 atoms, 6 k-points, 7 steps) on 16 vCPUs (AMD EPYC), summing to 22 min.", "r²SCAN+rVV10 single point, 9 runs: from 7 s (8 atoms, 64 k-points) to 8.4 min (32 atoms, 4 k-points, cell with vacuum) on 4 vCPUs, summing to 12 min.", "r²SCAN+rVV10 single point, 7 runs (cell with vacuum): from 22 s (32 atoms, 6 k-points) to 64 s (48 atoms, 8 k-points) on 16 vCPUs (AMD EPYC), summing to 4.8 min.", "r²SCAN+rVV10 single point with band energies, 4 runs (cell with vacuum): from 16 s (16 atoms, 25 k-points, bands at 33 k-points) to 3.0 min (40 atoms, 10 k-points, bands at 21 k-points) on 16 vCPUs, summing to 7.0 min.", "r²SCAN+rVV10 single point with band energies, 2 runs (8 atoms, bands at 1 k-point): 7 s (72 k-points) and 8 s (36 k-points) on 4 vCPUs (AMD EPYC).", "HSE06 single point with band energies (8 atoms, 72 k-points, bands at 5 k-points): 3.9 min on 16 vCPUs (Intel Xeon).", "HSE06 single point, 4 runs (cell with vacuum): from 19 s (8 atoms, 9 k-points) to 72 min (32 atoms, 6 k-points) on 16 vCPUs (AMD EPYC), summing to 2.0 h.", "Together these used 44 vCPU-hours.", "These runs were for 4 cuts of its faces together."]}}